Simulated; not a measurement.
{"formula": "Bi2(SeO3)2(SeO4)", "space_group": "C2/c", "property": "surface energy and band edges", "of": {"face": "(1 1 0)", "termination": "half a plane of O, with O at 0.22 Å and Se at 0.33 Å beneath it as cut"}, "method": {"name": "r²SCAN on a slab, with HSE06 for the band edges that are marked so", "program": "dft", "known_error": "In our tests on ten faces, ionisation energies were on average 0.4 eV off in HSE06 and 0.8 in r²SCAN, and up to 1.1 and 1.7 too low (MgO), and seven faces' affinities 0.3 and 0.4 eV off on average, and up to 0.9 and 1.2; the surface energy is untested."}, "notes": ["The cut leaves half of one plane on each side, and a face that ends in a whole plane can have very different values.", "The cut breaks 9.0 Bi–O (2.21 to 2.28 Å) and 3.0 Se–O (1.70 Å) bonds per nm², for the two new faces together.", "The slab is bare and stoichiometric. A learned potential (PET-OMat) chose its cut and starting positions, from which r²SCAN relaxed it, with its middle held. A reconstruction may have been missed.", "The remaining notes are on the crystal's structure and ground state.", "With spin–orbit coupling a gap in r²SCAN is usually too narrow, so it needn't be nearer the real one than the gap without."], "caution": "Some of these results are doubtful; see the notes after them.", "values": {"surface_energy_J_per_m2": 0.31, "ionisation_energy_eV": 7.31, "electron_affinity_eV": 3.25, "ionisation_energy_hse06_eV": 7.92, "electron_affinity_hse06_eV": 2.93, "gap_at_face_eV": 4.06, "tensile_surface_stress_averaged_over_directions_N_per_m": -0.8, "outer_atoms_move_out_from_slab_middle_A": {"O": -0.66}}, "structure": {"cell": {"a": 15.994, "b": 7.568, "c": 8.089, "beta": 112.99}, "sites": [["Bi", "8f", 0.18, 0.1536, 0.1505], ["Se", "4e", 0, 0.8911, 0.25], ["Se", "8f", 0.1261, 0.4271, 0.4675], ["O", "8f", 0.0196, 0.2282, 0.9318], ["O", "8f", 0.0927, 0.0121, 0.305], ["O", "8f", 0.1294, 0.3747, 0.2654], ["O", "8f", 0.1914, 0.2711, 0.6112], ["O", "8f", 0.2053, 0.3995, 0.0185]], "relaxed_in": "r²SCAN", "starting_structure": "a measured one from the Crystallography Open Database", "slab": {"atoms": 90, "thickness_A": 20.2, "surface_cell": {"a": 8.09, "b": 8.85, "gamma": 110.7}}}, "ground_state": {"method": "r²SCAN", "program": "dft", "energy_above_hull_meV_per_atom": 0, "magnetic_order": "none"}, "notes_on_the_results": {"notes": ["Relaxing forms new Se–O bonds of 1.71 Å in place of severed ones.", "It moves O atoms by up to 2.8 Å, so the values are of a face that has rearranged, and may no longer end as it was cut.", "The values leave out spin–orbit coupling, which takes the crystal's gap from 4.06 to 3.65 eV, and can move both band edges.", "Another cut of this face gives 0.31 J/m².", "The remaining notes are on the crystal's structure and ground state.", "The ground state's band edges weren't searched for again with spin–orbit coupling, so its gap with that may be too wide.", "Without spin–orbit coupling, a wide gap in r²SCAN of an oxide of Bi is typically within about 10% of the measured edge of absorption."]}, "run_times": {"this_property": ["The learned potential PET-OMat, first guess at the structure, which DFT may not use (30 atoms): 15 s on 4 vCPUs (AMD EPYC).", "The learned potential PET-OMat, screening and relaxations of candidate slabs, 3 runs (at most 128 atoms): from 6.5 min (1 face) to 19 min (12 faces) on 16 vCPUs (AMD EPYC), summing to 33 min.", "r²SCAN relaxation in a fixed cell, 8 runs (cell with vacuum): from 39 s (60 atoms, 6 k-points, 10 steps) to 2.3 min (150 atoms, 4 k-points, 8 steps) on 16 vCPUs (AMD EPYC), summing to 9.2 min.", "r²SCAN single point, 12 runs (cell with vacuum): from 14 s (60 atoms, 9 k-points) to 70 s (150 atoms, 6 k-points) on 16 vCPUs (AMD EPYC), summing to 5.3 min.", "r²SCAN single point, 3 runs (30 atoms, 36 k-points): 15 to 33 s each on 4 vCPUs (AMD EPYC), summing to 80 s.", "r²SCAN single point with band energies, 4 runs (cell with vacuum): from 58 s (90 atoms, 9 k-points, bands at 16 k-points) to 3.0 min (150 atoms, 6 k-points, bands at 17 k-points) on 16 vCPUs (AMD EPYC), summing to 6.3 min.", "r²SCAN single point with band energies (30 atoms, 16 k-points, bands at 1 k-point): 13 s on 4 vCPUs (AMD EPYC).", "HSE06 single point with band energies (30 atoms, 16 k-points, bands at 3 k-points): 30 s on 16 vCPUs (AMD EPYC).", "HSE06 single point (90 atoms, 2 k-points, cell with vacuum): 38 min on 32 vCPUs (AMD EPYC).", "HSE06 single point, 3 runs (60 atoms, 4 k-points, cell with vacuum): 63 to 86 min each on 16 vCPUs (AMD EPYC), summing to 3.6 h.", "Together these used 93 vCPU-hours.", "These runs were for 4 cuts of its faces together."]}}